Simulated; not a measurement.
{"step": "MoOF4* → MoF4* + O*", "covered_by": "Al*, 16 in the cell, or 14.3 a nm²", "face": "Mo(110)", "about": "Part of a network of reactions for the thermal atomic layer deposition of Mo on itself. The slab was cut from the crystal at rev-vdW-DF2's lattice (a = 3.149 Å), and is 6.7 Å thick, with its lowest 50% of atoms held. In rev-vdW-DF2's tests of this slab with Cl, CO and an adatom, a finer k-mesh than the energies' moved an energy of adsorption by up to 0.03 eV (1.5%), a wider cell (where the site was the same) by 0.02 eV (0.8%), and more held layers by 0.02 eV (0.9%), where the percentages are of those energies' mean size. ", "method": "Plane-wave PAW DFT in our DFT code. rev-vdW-DF2 made the structures and vibrations, from starts that learned potentials proposed, and r²SCAN+rVV10, optB88-vdW and RPBE are single points on those structures. optB88-vdW is close kin to rev-vdW-DF2, so their agreement shows little. RPBE has no dispersion, so it binds large fragments too weakly, to the slab and to each other. A star marks what is adsorbed. Energies are electronic, with no zero-point energy unless they say so. PET-MAD ran with D3 dispersion. The slab is Mo64, with its lowest 32 atoms held, in a cell of 1.12 nm² by 25 Å, with a dipole correction. Its k-mesh is 2×2 shifted for structures and 3×3 for energies, which are extrapolated from a Gaussian smearing of 0.2 eV. Each energy had a search for lower electronic states. rev-vdW-DF2's also tested for a magnet, and the other methods have spin only where it found one. In a bond or a structure the slab's atoms are marked (s) and the layer's (l), and z is from the slab's highest atom under the layer alone. Atoms count as bonded within 1.22 times the sum of their covalent radii plus 0.1 Å, and hollows of different stacking aren't told apart. Wavenumbers are with the slab held still, so by the reduced mass the stretch of a bond to one of its atoms is too low, by up to about half where that atom is much the lighter. The layer is held still too, so the stretch of a heavy atom's bond to one of its light atoms can be several times too low. The layer serves as the surface. Its atoms stay near their places in the lowest arrangement found in which all touch the slab, and none of the slab's moves by over about 1.8 Å. Each energy is taken against that layer alone. Whatever the equation names is added to the whole layer. Whether such a layer would form, or last at a process's temperature, isn't tested here. Each reactant and product is at its lowest found, in a cell of its own with the whole layer.", "the_layer_alone_in_rev-vdW-DF2": {"copies_by_their_bonds": {"Al to 3 Mo": 16}, "contacts_of_bonding_length_between_copies": {"Al–Al": 48}}, "search": "The learned potential PET-MAD began 18 scans and 40 guesses with the bonds half made, and refined the lowest. Another search began from a low pose of MoOF4* that DFT had relaxed, and DFT also tried pulling that apart. DFT tried only the lowest few paths, and a lower one may exist. Moves between sites are taken to be faster than the step.", "known_errors": ["Against 15 barriers of small molecules on Ru, Rh, Ir and NiAl, derived from measurements (three are those of functionals that match molecular beams, one of them RPBE), the mean absolute error was 0.41 eV (46% of the mean size) in rev-vdW-DF2, 0.50 (55%) in r²SCAN+rVV10, 0.35 (39%) in optB88-vdW and 0.16 (18%) in RPBE. On average rev-vdW-DF2 put the 7 from the gas 0.56 eV (77%) too low, the 5 splittings on the surface 0.29 eV (31%) too low and the 3 recombinations 0.28 eV (22%) too high. In rev-vdW-DF2, 29 differences between them of over 0.2 eV (0.87 on average) were 58% off, and 86% had the right sign. So rev-vdW-DF2 missed our pass mark (0.2 eV and 25%, with differences under 50% off and 85% right in sign). RPBE met it. Trends between faces are barely tested. No measured case had a halogen, a precursor or a large ligand, or was on Mo or a silicide.", "In all 26 whole reactions that were checked against tabulated enthalpies (of metal halides, carbonyls and RuO₄), all four methods put the way from the gaseous precursor to the film too far uphill, by a mean 1.6 to 1.9 eV a molecule (47% to 57% of the mean size). Their spread doesn't show this error, and how it's shared among the steps is unknown.", "That check is of clean faces. Among spectators only two values were checked, water's binding among O on Ru and CO's barrier to burning among O on Rh (with 0.44 of a layer, against the measured 0.5), and the mean absolute error was 0.18 eV (20% of the mean size) in rev-vdW-DF2, 0.33 (37%) in r²SCAN+rVV10, 0.18 (21%) in optB88-vdW and 0.27 (30%) in RPBE. These are too few for a pass.", "A lower arrangement may exist. A fragment that is no step's reactant has seldom had such a start.", "Of 161 random states and tops on covered faces, a search twice as long from another seed found one lower by over 0.1 eV for 29 (18%), by 1.12 eV at most, and only a higher one for 25. It found one for 1 of the 2 that had none.", "In 14 random cases with no spin in the narrower cells, VASP's r²SCAN+rVV10 gave the saddles' heights over their two ends within 0.008 eV of this program's on average (1.0% of their mean size), and 0.04 eV at worst."], "outcome": "On the lowest proposed path DFT found no saddle, and its start relaxed straight to the products. The top is no stationary point: DFT relaxed it with its reacting coordinates held where PET-MAD's path was highest, and with springs on any other bond within the adsorbate that was about to part.", "top_above_the_reactants_eV": {"covered": {"rev-vdW-DF2": 0.38, "r²SCAN+rVV10": 0.53, "optB88-vdW": 0.38, "RPBE": 0.66, "range": "0.28 eV, 57% of their mean size (0.15 eV without RPBE)"}, "clean": {"rev-vdW-DF2": 0.13, "r²SCAN+rVV10": 0.12, "optB88-vdW": 0.12, "RPBE": 0.1}}, "top_above_the_free_molecule_eV": {"covered": {"rev-vdW-DF2": -2.9, "r²SCAN+rVV10": -3.74, "optB88-vdW": -3.19, "RPBE": -1.28, "range": "2.46 eV, 89% of their mean size (0.84 eV without RPBE)", "signs": "agree"}, "clean": {"rev-vdW-DF2": -3.48, "r²SCAN+rVV10": -4.07, "optB88-vdW": -3.59, "RPBE": -1.91}}, "rates": {"about": "By transition-state theory, at kT/h over the highest in free energy of the top and the two sides, with no tunnelling, diffusion or count of equivalent paths. Where two fragments meet, a constant is per site, and is to be multiplied by both coverages. The adsorbate's atoms vibrate harmonically on a rigid slab, with imaginary modes and those under 50 cm⁻¹ raised to that, which understates the entropy of what is loosely bound. They leave out the layer's own vibrations and the entropy of its arrangements. The products apart have no energy here, so no rise to them is counted.", "°C": [200, 300, 400], "forward": {"rev-vdW-DF2_zero_point_change_to_the_top_eV": -0.01, "rev-vdW-DF2_prefactor_over_the_top_at_300_°C_per_s": "1.1e+12", "log10_rate_constant_per_s": {"rev-vdW-DF2": [8.0, 8.7, 9.2], "r²SCAN+rVV10": [6.5, 7.5, 8.1], "optB88-vdW": [8.1, 8.8, 9.3], "RPBE": [5.1, 6.3, 7.2], "range": [3.0, 2.5, 2.1], "range_without_RPBE": [1.6, 1.3, 1.2]}}, "from_the_gas": {"about": "Of an ideal gas that is trapped at every collision, and then either leaves or takes this step, on 15 sites a nm².", "collisions_per_site_and_s_at_10_Pa": [5900.0, 5400.0, 4900.0], "log10_chance_per_collision": {"rev-vdW-DF2": [0.0, 0.0, 0.0], "r²SCAN+rVV10": [0.0, 0.0, 0.0], "optB88-vdW": [0.0, 0.0, 0.0], "RPBE": [0.0, 0.0, 0.0], "range": [0.0, 0.0, 0.0], "range_without_RPBE": [0.0, 0.0, 0.0]}}}, "in_rev-vdW-DF2": {"apart": {"MoOF4*": "Mo to 2 Al; F to 1 Al (×3); O to 2 Al"}, "along_the_path": {"top": {"eV_against_the_top_on_the_structures_mesh": 0.0, "parting_Mo1–O6_Å": 2.67, "bonded": "Mo to 4 Al; F to 1 Al (×4); O to 3 Al"}, "after": {"eV_against_the_top_on_the_structures_mesh": -0.35, "parting_Mo1–O6_Å": 3.17, "bonded": "Mo to 4 Al; F to 1 Al (×4); O to 3 Al and 1 Mo"}}, "at_the_top": {"bonds_to_the_slab_Å": {"Mo1–Al(l)": [2.53, 2.57, 2.67, 2.71], "F2–Al(l)": [1.92], "F3–Al(l)": [1.85], "F4–Al(l)": [1.84], "F5–Al(l)": [1.9], "O6–Al(l)": [1.82, 1.87, 1.89]}, "own_bonds_Å": {"Mo1–F2": 2.07, "Mo1–F3": 2.14, "Mo1–F4": 2.12, "Mo1–F5": 2.12}, "bader_charge_e": -4.87, "bader_charges_e": {"Mo1": 0.14, "F2": -0.81, "F3": -0.83, "F4": -0.83, "F5": -0.83, "O6": -1.72}, "work_function_eV": {"the_layer_alone": 4.59, "with_it": 4.66}, "moment_of_the_cell_μB": 0.64, "wavenumbers_cm-1": "115i 90 119 141 175 186 212 228 241 276 295 341 400 414 433 440 454 509", "structure_Å": "Mo1 0.00 0.00 4.00; F2 -1.09 -1.75 4.21; F3 1.53 -1.48 4.16; F4 -1.79 1.12 4.12; F5 0.69 2.00 4.04; O6 2.38 0.50 2.89; Al(l) -0.96 -1.60 2.30; Al(l) -1.74 1.07 2.28; Al(l) 1.77 -1.20 2.35; Al(l) 1.00 1.56 2.22; Al(l) 3.83 1.34 2.17"}}, "doubts": ["Some of these results are doubtful; see the notes after them."], "notes_on_the_results": {"doubts": ["In rev-vdW-DF2 3 of 5 starts of MoOF4* didn't stay as they were. The lowest of those became MoOF3* + F*, 0.70 eV below the given state, which may be short-lived.", "On PET-MAD 34 of 112 starts of MoOF4* broke up, so it may split as it lands. Its state is only the lowest that stayed whole.", "On PET-MAD 55 of 112 starts of MoOF4* on the clean face broke up, so it may split as it lands. Its state is only the lowest that stayed whole.", "Another path has a saddle in rev-vdW-DF2, at +0.31 eV from this top."]}, "run_times": ["a search for a fragment's layers with the learned potential PET-MAD (82 atoms): 610 s on 16 vCPUs (AMD EPYC).", "anneals by molecular dynamics, and relaxations with a learned potential, and not DFT (80 atoms): 119 s on one shared H100.", "relaxations with a learned potential, and not DFT (80 atoms): 1 s on one shared H100.", "rev-vdW-DF2 relaxation of a slab in our DFT code, 3 runs (80 atoms): 33 to 84 s each on 16 vCPUs (AMD EPYC, Intel Xeon).", "rev-vdW-DF2 single point on a slab in our DFT code, with a search for lower electronic states, 4 runs (80 to 86 atoms): 21 to 388 s each on 16 vCPUs (AMD EPYC, Intel Xeon).", "a search for a fragment's poses with the learned potential PET-MAD (86 atoms): 1,491 s on 16 vCPUs (Intel Xeon).", "a search for a step's saddles with the learned potential PET-MAD, 2 runs (86 atoms): 1,368 to 1,676 s each on 16 vCPUs (AMD EPYC, Intel Xeon).", "rev-vdW-DF2 search for a saddle and its ends in our DFT code, with the learned potential PET-MAD choosing the steps, 3 runs (86 atoms): 2,378 to 4,954 s each on 16 vCPUs (AMD EPYC, Intel Xeon).", "r²SCAN+rVV10 single point on a slab in our DFT code, with a search for lower electronic states, 2 runs (80 to 86 atoms): 193 to 1,328 s each on 16 vCPUs (AMD EPYC, Intel Xeon).", "optB88-vdW single point on a slab in our DFT code, with a search for lower electronic states, 2 runs (80 to 86 atoms): 53 to 530 s each on 16 vCPUs (AMD EPYC, Intel Xeon).", "RPBE single point on a slab in our DFT code, with a search for lower electronic states, 2 runs (80 to 86 atoms): 50 to 311 s each on 16 vCPUs (AMD EPYC).", "rev-vdW-DF2 force constants of an adsorbate by finite differences in our DFT code (86 atoms): 1,266 s on 16 vCPUs (Intel Xeon)."]}